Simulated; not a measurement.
{"material": "amorphous Si₆₈Al₂₆B₆ oxynitride with 18% N", "nominal_atomic_percent": {"Al": 9.67, "B": 2.23, "N": 11.3, "O": 51.49, "Si": 25.3}, "how_its_cells_were_made": "The learned potential PET-MAD-S 1.6 cooled 6 melts of about 100 atoms (starting temperature 4100 to 4500 K) at 110 to 120 K/ps, with its pressure corrected to DFT's, to 45% of their starting temperature, and then to 300 K in a few ps. VASP, in r²SCAN+rVV10 without spin, then relaxed each glass's atoms and volume at 0 K. Springs kept the hot anions from pairing. So fast a quench leaves more disorder than a real glass has, and the composition may really crystallise or unmix.", "caution": "Some of these results are doubtful; see the notes after them.", "cell": "Number 3 of 6. One cell's values scatter about the glass's.", "atoms_in_the_cell": {"Al": 10, "B": 3, "N": 11, "O": 53, "Si": 25}, "structure": {"method": "A learned potential's quench, last relaxed in r²SCAN+rVV10 by our DFT code.", "cubic_cell_side_angstrom": 10.938, "positions_angstrom": {"Al": [[0.44, 8.25, 2.85], [10.15, 2.03, 2.63], [9.7, 3.45, 5.33], [3.84, 8.9, 6.99], [8.2, 3.3, 8.5], [5.8, 3.79, 9.51], [2.99, 5.57, 9.78], [5.16, 9.74, 10.16], [5.06, 0.4, 5.01], [9.01, 0.22, 8.33]], "B": [[0.54, 5.85, 5.02], [1.45, 1.56, 3.8], [10.92, 4.06, 8.28]], "N": [[5.71, 8.43, 7.12], [0.94, 8.08, 1.09], [6.18, 5.73, 5.57], [9.53, 8.42, 2.81], [6.36, 10.53, 8.98], [4.71, 5.15, 10.1], [9.53, 2.04, 0.96], [8.37, 9.71, 7.33], [5.26, 10.58, 0.94], [1.42, 0.57, 4.73], [7.23, 6.05, 10.72]], "O": [[10.58, 0.75, 7.84], [2.71, 6.1, 8.19], [8.35, 3.94, 6.34], [10.02, 6.15, 0.35], [3.81, 9.99, 5.4], [5.77, 8.14, 4.51], [6.81, 4.45, 8.13], [7.78, 1.63, 7.98], [5.97, 0.26, 6.64], [0.09, 5.36, 7.88], [9.95, 0.56, 3.5], [10.51, 7.86, 7.1], [10.32, 9.94, 5.57], [4.28, 4.18, 4.17], [8.64, 8.38, 0.22], [9.18, 0.18, 10.03], [2.75, 10.01, 0.73], [7.4, 3.1, 10.16], [1.66, 8.97, 3.86], [9.8, 3.62, 8.87], [10.92, 6.82, 4.1], [5.28, 2.26, 8.75], [3.95, 1.76, 5.24], [5.11, 7.95, 10.4], [5.34, 6.18, 2.89], [0.56, 1.61, 10.13], [9.28, 3.34, 3.57], [5.82, 3.19, 6.1], [6.02, 0.31, 3.54], [3.43, 4.28, 6.52], [0.57, 7.32, 9.49], [8.51, 5.9, 3.49], [1.77, 5.63, 0.04], [0.15, 10.69, 0.95], [10.18, 1.86, 5.66], [10.82, 4.73, 5.24], [6.93, 8.11, 2.17], [3.35, 10.88, 3.09], [4.25, 8.52, 2.4], [8.1, 4.17, 1.42], [3.82, 9.73, 8.86], [1.01, 3.17, 8.05], [6.78, 4.02, 3.63], [1.19, 9.76, 9.7], [2.12, 9.18, 7.22], [9.01, 6.84, 8.96], [7.9, 10.45, 1.77], [6.82, 1.85, 1.46], [1.01, 2.4, 2.98], [8.68, 7.78, 5.35], [1.73, 6.16, 5.57], [2.2, 0.78, 8.24], [3.93, 7.07, 6.16]], "Si": [[2.89, 5.82, 6.63], [5.58, 7.8, 2.94], [10.5, 6.84, 8.34], [0.59, 6.76, 0.08], [4.27, 3.28, 5.54], [6.8, 4.41, 6.48], [5.59, 7.31, 5.88], [10.29, 0.86, 0.01], [6.7, 9.71, 7.52], [8.67, 6.83, 10.57], [0.81, 1.59, 8.54], [9.27, 7.24, 3.94], [2.24, 10.11, 8.53], [10.57, 0.46, 4.97], [8.19, 4.41, 2.97], [8.31, 8.89, 1.73], [2.52, 10.21, 4.35], [3.93, 10.03, 1.81], [7.99, 2.7, 0.72], [5.62, 5.07, 4.0], [5.72, 6.48, 10.44], [6.19, 1.08, 8.18], [1.22, 9.59, 0.38], [9.44, 8.84, 6.37], [6.49, 0.32, 1.96]]}}, "density": {"method": "The volume that VASP's r²SCAN+rVV10 gave after the learned potential's quench.", "known_error": "It was 4% from the measured density (root mean square) in 45 oxide glasses and dense films.", "g_per_cm3": 2.55}, "thermal_conductivity": {"method": "Calculated by the harmonic theory of Allen and Feldman, in r²SCAN+rVV10 without spin, by our plane-wave PAW DFT code. That relaxed the cell's atoms again at its volume, to 0.003 eV/Å, and found its force constants by perturbation theory, at 500 eV and Γ. They were interpolated to 4×4×4 wavevectors, with the long-ranged forces of the Born charges. A mode's diffusivity sums its couplings to the others by the heat flux, and we gave that sum's delta function a Gaussian's standard deviation of 1.5 meV, which is four spacings of the lower half of the modes. The modes have Bose–Einstein statistics, and the structure is frozen at every temperature. Anharmonicity, the long free paths of sound waves, any electrons' heat and a film's interfaces are left out.", "known_error": "It usually reads low, and it failed its check on films. For about 55 bulk oxide glasses at room temperature, it gave a median 0.8 of the measured value, and 0.65 to 1.1 for eight in ten. About a quarter of those were measured as diffusivities, which we multiplied by our own heat capacities. For 19 oxide and nitride films the median was 0.8 too, but that range was 0.5 to 1.6, and it predicted the changes between one laboratory's films no better than assuming none. In–Zn and In–Ga–Zn oxides read 0.45 to 0.75, and no oxide of Hf or Zr could be checked. Other temperatures are nearly unchecked, and the cold values can be much lower still, as Si₃N₄'s was at 100 K.", "at_300_k_w_per_m_k": 0.995, "along_x_y_and_z_at_300_k_w_per_m_k": [1.04, 1.02, 0.929], "by_temperature_w_per_m_k": {"100 K": 0.449, "150 K": 0.658, "200 K": 0.807, "250 K": 0.915, "300 K": 0.995, "400 K": 1.11, "500 K": 1.17, "600 K": 1.22}}, "dielectric_response": {"method": "Perturbation theory in r²SCAN+rVV10 by our DFT code, on a shifted 2×2×2 mesh, with the ions' part from the harmonic modes at Γ. One soft mode can dominate that part in a cell.", "known_error": "These weren't themselves checked against measurements. In 356 oxide cells both constants were a median 2% above those of a method in VASP, whose static constant erred by about 25% against measured oxides. That one was 1.6 to 1.8 times too high for five of nine films with much La or Zr, and only 0.4 to 0.6 of the four highest measured constants, those of Nb₂O₅, SrTa₂O₆, LaLuO₃ and a bismuth borate.", "electronic_dielectric_constant": 2.58, "static_dielectric_constant": 5.43, "mean_born_charges_e": {"Al": 2.75, "B": 2.14, "N": -1.96, "O": -1.71, "Si": 3.13}}, "notes_on_the_results": {"caution": ["In this cell, as last relaxed in r²SCAN+rVV10 by our DFT code, boron has only two neighbours within 2 Å at 1 of 3 sites. The learned potential's fast quench often leaves such atoms, which a real glass needn't have. In r²SCAN+rVV10, cells with them typically have a harmonic mode at 1,800 to 2,100 cm⁻¹, which cells without them lack."]}, "run_times": ["r²SCAN+rVV10 relaxation, perturbation theory with a field and Allen–Feldman sums in our DFT code (102 atoms): 424 s on 16 vCPUs (Intel Xeon)."]}